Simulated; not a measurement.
{"series": "Guests put into the same voids of amorphous Pd₈₀Si₂₀, in which only the guest changes", "guest": "Mo", "host": "amorphous Pd₈₀Si₂₀", "what": "One extra Mo atom, put in turn into each cell's roomiest void and the roomiest that lies 4.5 Å or more from that, and the lowest way that was found out of the place in which it comes to rest. That can be the site of a host atom, which it has pushed away. These are single hops, often uphill or with neighbours moving too, and not a path across the film.", "method": "Plane-wave PAW DFT in our DFT code, in neutral cells at the host's own lattice, with a Gaussian smearing of 0.1 eV and no vibrational terms. r²SCAN relaxed the atoms to about 0.025 eV/Å, and ran climbing-image elastic bands to 0.06, at the one k-point (¼, ¼, ¼) and without the program's default test that a top has only one unstable direction. Its energies are single points with a search for lower electronic states, on a shifted 2×2×2 mesh, with a smooth cutoff centred on 510 eV, and are extrapolated to no smearing. PBEsol and RPBE have the same structures, scaled to the host's volume in that functional, with no relaxation or search of their own, so a very low barrier can come out negative. They start from r²SCAN's state, or for a foreign guest from V to Ni afresh, with a moment on it.", "search": "The learned potential PET-MAD-S 1.6 let the guest fall, up to six times, to any lower state that it found within 2 Å or behind a barrier under 0.3 eV. It then pulled it in up to 16 directions until it rested in a well 2 Å or more away, and relaxed up to six of those paths. r²SCAN ran up to four of the lowest. From r²SCAN's start, another learned potential then made bands to up to 32 points around the guest, and r²SCAN ran up to three of the lowest. Where r²SCAN met a lower start, both searches proposed again from there, for up to six rounds in all. r²SCAN's lowest band from the last start that moves the guest 1.8 Å or more is given, with any that ends in a well preferred.", "definitions": "The solution energy is the cell's with the guest, less the host's and that of an atom of the guest's element. Where the host relaxed to a lower state once the guest was taken out, that state is the reference (host_settled_by_eV). The barrier is the path's top over its start, and the top over the element is the sum of those two. Any settling of the glass along the path counts in its top and end. An element's reference is its crystal, relaxed in each functional: body-centred cubic Mo. A rate is (kT/h) exp(−barrier/kT), with that prefactor assumed, for a guest that is already at the start. It ignores the hop back, and so is no rate of diffusion. Neighbours lie within 0.45 Å of the sum of the two covalent radii. Charges and volumes are Bader's, and are null where the program warned of unstable basins at or beside the guest, and for Be, whose charges proved erratic. Moments are Hirshfeld's, and in a host that is otherwise no magnet a small one on the cell alone may be an artefact. atoms_near lists those within 3.6 Å of the guest, by their x, y and z from it in Å. band is at the one k-point, and gives each image's distance of the guest from its start in Å, and its energy in eV. Of the other bands, an unfinished one was usually stopped as too high, so its top is no saddle, and one to no well ends under 0.05 eV below its top. band's_warnings are the program's own codes. estimated_change_at_a_relaxed_volume_eV comes from the pressures and the bulk modulus, and isn't included in any value.", "lab_check": "This missed its check. In 16 scored cases in Pd–Cu–Si and Fe–Ni–B glasses, the main method's mean barrier was on average 58% from the measured activation energy of diffusion (as tabulated by Faupel et al., Rev. Mod. Phys., 2003), and too low in all, where our mark was 25%. So these single hops' barriers and rates shouldn't be taken for those of long-range diffusion. Changes between guests in one glass were off by a mean of 0.84 eV, or 95% of their measured size, and 29 of the 45 over 0.3 eV had the right sign. No solution energy was checked.", "known_errors": "Sites differ, so in nitrides and carbides a case's mean solution energy has a standard error of about 0.24 eV (34% of its typical size), and its mean barrier one of 0.23 eV (18%). In other hosts those are 0.16 eV (26%) and 0.18 eV (16%). A missed path leaves a barrier too high, and a missed site leaves a solution energy too high and usually its barrier too low. A settling of the glass that no run exposed counts as binding, and leaves a solution energy too low. The later rounds of the search lowered the first round's top by over 0.1 eV in 161 of 791 voids. In 5% of hops the motion across the top is chiefly the host's, so the barrier of the guest's own step may differ. In 15 cases, a search twice as hard from another seed moved 90 solution energies by a mean of 0.24 eV (31% of their mean size): 22 down and 14 up by over 0.1 eV, and at worst by 2.0. It moved 88 barriers by a mean of 0.29 eV (22% of their mean size): 22 down and 24 up by over 0.1 eV, and at worst by 2.5. It moved those 15 cases' mean barriers by a mean of 0.16 eV (12% of their mean size). Going from the one k-point to the mesh moved 1309 barriers of voids and vacancies by a mean of 0.05 eV (5% of their mean size), and a 3×3×3 mesh then moved 16 voids' barriers by a mean of 0.02 eV (1% of their mean size). VASP's r²SCAN, on the same structures, differed from 23 barriers by a mean of 0.005 eV (0.5% of their mean size). The test of a top's order left 13 voids' barriers unchanged, 12 of them in metallic glasses. Three more, in trial cells of nitrides, gave no comparison, as the repeat found a lower start. No larger cell was tried.", "the_host": {"cells": "3 periodic cells with no surface, chosen from four or five for a low energy and no strong Bragg peak, though so small a cell can be partly ordered or demixed. Learned potentials quenched them from the melt (NEP89, under 1 GPa, at about 2 and 8 K/ps). The learned PET-MAD-S 1.6 annealed each briefly and kept whichever of 490 or more local disturbances, swaps of unlike atoms among them, lowered it, and r²SCAN relaxed it to about zero stress. Such a glass can still settle further, and a deposited film can be more porous, less pure or crystalline.", "atoms_in_a_cell": {"Pd": 80, "Si": 20}, "in_r²SCAN_without_spin": {"density_g_cm3": 10.2, "one_cell's_rough_bulk_modulus_GPa": 170, "states_at_the_Fermi_level_per_eV_and_atom": 0.42, "mean_Bader_charges_e": {"Pd": -0.27, "Si": 1.08}}}, "over_the_voids": {"solution_energy_eV": {"count": 6, "mean": {"PBEsol": 1.26, "RPBE": 1.32}, "r²SCAN's_range": [1.25], "r²SCAN's_standard_error": 0.09, "methods'_agreement_beyond_0.05_eV": {"on_each_member's_sign": {"agree": 6, "disagree": 0}, "on_each_pair's_order": {"agree": 13, "disagree": 1, "too_close_to_tell": 1}}}, "barrier_eV": {"count": 6, "mean": {"r²SCAN": 0.96, "PBEsol": 0.97, "RPBE": 0.92}, "r²SCAN's_range": [1.34], "r²SCAN's_standard_error": 0.13, "methods'_agreement_beyond_0.05_eV": {"on_each_member's_sign": {"agree": 6, "disagree": 0}, "on_each_pair's_order": {"agree": 12, "disagree": 3}}}, "top_over_the_element_eV": {"count": 6, "mean": {"r²SCAN": 2.45, "PBEsol": 2.23, "RPBE": 2.23}, "r²SCAN's_range": [2.21], "r²SCAN's_standard_error": 0.07, "methods'_agreement_beyond_0.05_eV": {"on_each_member's_sign": {"agree": 6, "disagree": 0}, "on_each_pair's_order": {"agree": 8, "disagree": 2, "too_close_to_tell": 5}}}}, "voids": [{"cell": 1, "doubts": ["Some of these results are doubtful; see the notes after them."], "barrier_eV": {"PBEsol": 0.39, "RPBE": 0.42}, "end_over_start_eV": {"PBEsol": -0.99, "RPBE": -0.59}, "log10_of_the_hop's_rate_per_s": {"100 °C": {"r²SCAN": 7.7, "PBEsol": 7.6, "RPBE": 7.3, "spread": 0.4}, "400 °C": {"r²SCAN": 10.3, "PBEsol": 10.2, "RPBE": 10.0, "spread": 0.3}}, "in_r²SCAN": {"start's_distance_from_the_void_Å": 0.9, "at_the_start": {"neighbours": {"Pd": {"count": 10, "shortest_Å": 2.45, "mean_Å": 2.71}, "Si": {"count": 2, "shortest_Å": 2.69, "mean_Å": 2.87}}, "volume_Å³": 13.1, "moment_μB": 0.0}, "host_atoms_displaced_over_1_Å_at_the_start": {"Pd": 5, "Si": 6}, "rise_in_the_cell's_pressure_on_insertion_GPa": 2.72, "estimated_change_at_a_relaxed_volume_eV": {"solution_energy": -0.2, "barrier": 0.02}, "at_the_top": {"neighbours": {"Pd": {"count": 10, "shortest_Å": 2.41, "mean_Å": 2.82}, "Si": {"count": 1, "shortest_Å": 2.57, "mean_Å": 2.57}}, "charge_e": 0.96, "volume_Å³": 14.2, "moment_μB": 1.1, "cell's_moment_μB": 1.6, "moment's_size_in_each_method_μB": {"r²SCAN": 1.1, "PBEsol": 0.0, "RPBE": 0.3}}, "moving_most_across_the_top": "the guest", "at_the_end": {"neighbours": {"Pd": {"count": 10, "shortest_Å": 2.52, "mean_Å": 2.75}, "Si": {"count": 2, "shortest_Å": 2.61, "mean_Å": 2.66}}, "charge_e": 0.92, "volume_Å³": 13.7, "moment_μB": 0.0}, "jump_Å": 2.2, "neighbours_left_behind": 6, "other_atoms_that_moved_over_1_Å": ["Pd 2.0", "Pd 1.4", "Si 1.2", "Pd 1.1", "Si 1.1"], "band": [[0.0, 0.0], [0.0, 0.15], [0.1, 0.28], [0.1, 0.47], [0.3, 0.51], [0.2, 0.43], [0.7], [1.6, 0.23], [1.9, -0.13], [2.1, -0.33], [2.2, -0.48]], "other_bands'_tops_eV": ["0.75 (unfinished)", "1.17 (unfinished)", "1.27 (unfinished)", "1.38 (unfinished)", "1.40 (unfinished)"], "moved_with_spin": false, "rise_in_the_cell's_pressure_from_start_to_top_GPa": -0.15}, "notes_on_the_results": {"doubts": ["The guest's searched moment is over 1 μB from its moment under the settings in which the atoms were moved."]}}, {"cell": 1, "solution_energy_eV": {"r²SCAN": 1.25, "PBEsol": 0.99, "RPBE": 1.12}, "barrier_eV": {"r²SCAN": 1.34, "PBEsol": 1.44, "RPBE": 1.25}, "top_over_the_element_eV": {"r²SCAN": 2.59, "PBEsol": 2.43, "RPBE": 2.37}, "end_over_start_eV": {"r²SCAN": 0.42, "PBEsol": 0.35, "RPBE": 0.31}, "log10_of_the_hop's_rate_per_s": {"100 °C": {"r²SCAN": -5.2, "PBEsol": -6.6, "RPBE": -3.9, "spread": 2.7}, "400 °C": {"r²SCAN": 3.1, "PBEsol": 2.4, "RPBE": 3.8, "spread": 1.4}}, "in_r²SCAN": {"start's_distance_from_the_void_Å": 0.8, "at_the_start": {"neighbours": {"Pd": {"count": 9, "shortest_Å": 2.53, "mean_Å": 2.69}, "Si": {"count": 2, "shortest_Å": 2.53, "mean_Å": 2.62}}, "charge_e": 0.92, "volume_Å³": 13.4, "moment_μB": 0.0}, "host_atoms_displaced_over_1_Å_at_the_start": {"Si": 1}, "rise_in_the_cell's_pressure_on_insertion_GPa": 1.74, "estimated_change_at_a_relaxed_volume_eV": {"solution_energy": -0.08, "barrier": -0.06}, "at_the_top": {"neighbours": {"Pd": {"count": 9, "shortest_Å": 2.49, "mean_Å": 2.77}, "Si": {"count": 3, "shortest_Å": 2.4, "mean_Å": 2.65}}, "charge_e": 0.74, "volume_Å³": 14.1, "moment_μB": 0.0}, "moving_most_across_the_top": "Pd, 2.7 Å from the guest", "at_the_end": {"neighbours": {"Pd": {"count": 9, "shortest_Å": 2.43, "mean_Å": 2.6}, "Si": {"count": 1, "shortest_Å": 2.89, "mean_Å": 2.89}}, "charge_e": 1.05, "volume_Å³": 12.7, "moment_μB": 0.0}, "jump_Å": 3.34, "neighbours_left_behind": 8, "other_atoms_that_moved_over_1_Å": ["Si 3.2", "Pd 2.0"], "band": [[0.0, 0.0], [0.3, 0.37], [1.0], [1.3, 0.85], [1.8, 1.31], [1.9], [2.2, 1.46], [2.6, 1.11], [3.1, 0.55], [3.5, 0.58], [3.3, 0.51]], "other_bands'_tops_eV": ["1.78", "1.13 (to no well)", "1.75 (unfinished)", "1.77 (unfinished)", "2.14 (unfinished)"], "moved_with_spin": false, "rise_in_the_cell's_pressure_from_start_to_top_GPa": 0.54}}, {"cell": 2, "barrier_eV": {"PBEsol": 0.89, "RPBE": 0.89}, "end_over_start_eV": {"PBEsol": 0.23, "RPBE": 0.21}, "log10_of_the_hop's_rate_per_s": {"100 °C": {"r²SCAN": 0.1, "PBEsol": 0.8, "RPBE": 0.8, "spread": 0.7}, "400 °C": {"r²SCAN": 6.1, "PBEsol": 6.5, "RPBE": 6.5, "spread": 0.4}}, "in_r²SCAN": {"start's_distance_from_the_void_Å": 1.0, "at_the_start": {"neighbours": {"Pd": {"count": 10, "shortest_Å": 2.58, "mean_Å": 2.82}, "Si": {"count": 2, "shortest_Å": 2.42, "mean_Å": 2.53}}, "charge_e": 0.82, "volume_Å³": 14.3, "moment_μB": 0.0}, "host_atoms_displaced_over_1_Å_at_the_start": {"Pd": 2, "Si": 2}, "rise_in_the_cell's_pressure_on_insertion_GPa": 1.86, "estimated_change_at_a_relaxed_volume_eV": {"solution_energy": -0.1, "barrier": -0.02}, "at_the_top": {"neighbours": {"Pd": {"count": 10, "shortest_Å": 2.5, "mean_Å": 2.78}, "Si": {"count": 2, "shortest_Å": 2.58, "mean_Å": 2.74}}, "charge_e": 0.99, "volume_Å³": 13.6, "moment_μB": 0.6, "cell's_moment_μB": 0.8, "moment's_size_in_each_method_μB": {"r²SCAN": 0.6, "PBEsol": 0.0, "RPBE": 0.0}}, "moving_most_across_the_top": "Pd, 4.1 Å from the guest", "at_the_end": {"neighbours": {"Pd": {"count": 9, "shortest_Å": 2.45, "mean_Å": 2.75}, "Si": {"count": 2, "shortest_Å": 2.53, "mean_Å": 2.56}}, "charge_e": 0.84, "volume_Å³": 13.9, "moment_μB": 0.0}, "jump_Å": 2.33, "neighbours_left_behind": 6, "other_atoms_that_moved_over_1_Å": ["Pd 2.4", "Pd 2.3", "Pd 1.5", "Pd 1.4", "Pd 1.3", "Si 1.0"], "band": [[0.0, 0.0], [0.2], [0.4, 0.67], [0.7, 0.91], [0.9, 0.94], [1.5, 1.14], [1.8], [1.9, 1.14], [2.2, 0.93], [2.3], [2.3, 0.5]], "other_bands'_tops_eV": ["1.25", "1.33", "1.61 (unfinished)", "1.61 (unfinished)", "1.93 (unfinished)"], "moved_with_spin": false, "rise_in_the_cell's_pressure_from_start_to_top_GPa": 0.23}}, {"cell": 2, "took_the_site_of_a_host_atom": "Pd", "solution_energy_eV": {"r²SCAN": 1.33, "PBEsol": 1.1, "RPBE": 1.19}, "barrier_eV": {"PBEsol": 0.97, "RPBE": 0.85}, "top_over_the_element_eV": {"r²SCAN": 2.21, "PBEsol": 2.07, "RPBE": 2.04}, "end_over_start_eV": {"r²SCAN": 0.13, "PBEsol": 0.14}, "log10_of_the_hop's_rate_per_s": {"100 °C": {"r²SCAN": 1.0, "PBEsol": -0.2, "RPBE": 1.4, "spread": 1.6}, "400 °C": {"r²SCAN": 6.6, "PBEsol": 5.9, "RPBE": 6.8, "spread": 0.9}}, "in_r²SCAN": {"start's_distance_from_the_void_Å": 2.0, "at_the_start": {"neighbours": {"Pd": {"count": 11, "shortest_Å": 2.57, "mean_Å": 2.82}, "Si": {"count": 1, "shortest_Å": 2.56, "mean_Å": 2.56}}, "charge_e": 0.93, "volume_Å³": 14.3, "moment_μB": 0.0}, "host_atoms_displaced_over_1_Å_at_the_start": {"Pd": 3, "Si": 1}, "rise_in_the_cell's_pressure_on_insertion_GPa": 1.92, "estimated_change_at_a_relaxed_volume_eV": {"solution_energy": -0.1, "barrier": -0.07}, "at_the_top": {"neighbours": {"Pd": {"count": 12, "shortest_Å": 2.6, "mean_Å": 2.79}}, "charge_e": 1.05, "volume_Å³": 13.6, "moment_μB": 0.0}, "moving_most_across_the_top": "Pd, 5.3 Å from the guest", "at_the_end": {"neighbours": {"Pd": {"count": 11, "shortest_Å": 2.68, "mean_Å": 2.76}, "Si": {"count": 1, "shortest_Å": 2.67, "mean_Å": 2.67}}, "charge_e": 0.97, "volume_Å³": 13.8, "moment_μB": 0.0}, "jump_Å": 2.49, "neighbours_left_behind": 5, "other_atoms_that_moved_over_1_Å": ["Pd 2.8", "Pd 2.7", "Pd 2.7", "Pd 2.6"], "band": [[0.0, 0.0], [0.0, 0.15], [0.6, 0.79], [1.1, 0.71], [1.3, 0.72], [1.5, 0.9], [1.8], [2.1, 0.71], [2.3, 0.33], [2.5, 0.03], [2.5, 0.16]], "band's_warnings": ["neb_end_point"], "other_bands'_tops_eV": ["1.55 (unfinished)", "1.56 (unfinished)", "1.62 (unfinished)", "2.49 (unfinished)"], "proposed_paths_that_gave_no_band": 1, "moved_with_spin": false, "rise_in_the_cell's_pressure_from_start_to_top_GPa": 0.58}}, {"cell": 3, "barrier_eV": {"PBEsol": 0.79, "RPBE": 0.92}, "end_over_start_eV": {"PBEsol": -0.02, "RPBE": 0.06}, "log10_of_the_hop's_rate_per_s": {"100 °C": {"r²SCAN": -1.0, "PBEsol": 2.2, "RPBE": 0.4, "spread": 3.2}, "400 °C": {"r²SCAN": 5.4, "PBEsol": 7.2, "RPBE": 6.2, "spread": 1.8}}, "in_r²SCAN": {"start's_distance_from_the_void_Å": 0.9, "at_the_start": {"neighbours": {"Pd": {"count": 10, "shortest_Å": 2.45, "mean_Å": 2.76}, "Si": {"count": 3, "shortest_Å": 2.62, "mean_Å": 2.81}}, "volume_Å³": 13.1, "moment_μB": 0.0}, "host_atoms_displaced_over_1_Å_at_the_start": {"Pd": 1}, "rise_in_the_cell's_pressure_on_insertion_GPa": 2.01, "estimated_change_at_a_relaxed_volume_eV": {"solution_energy": -0.12, "barrier": 0.02}, "at_the_top": {"neighbours": {"Pd": {"count": 9, "shortest_Å": 2.35, "mean_Å": 2.68}, "Si": {"count": 2, "shortest_Å": 2.71, "mean_Å": 2.75}}, "charge_e": 1.02, "volume_Å³": 12.9, "moment_μB": 0.0}, "moving_most_across_the_top": "Pd, 4.3 Å from the guest", "at_the_end": {"neighbours": {"Pd": {"count": 12, "shortest_Å": 2.53, "mean_Å": 2.75}}, "charge_e": 1.05, "volume_Å³": 13.4, "moment_μB": 0.0}, "jump_Å": 2.89, "neighbours_left_behind": 8, "other_atoms_that_moved_over_1_Å": ["Pd 2.4", "Pd 2.4", "Pd 2.2", "Si 2.1", "Pd 1.8", "Pd 1.8", "Pd 1.7", "Si 1.5", "Pd 1.4", "Pd 1.3", "Si 1.3", "Si 1.2", "Pd 1.2", "Si 1.2", "Pd 1.2", "Pd 1.2", "Si 1.2", "Pd 1.1", "Pd 1.0"], "band": [[0.0, 0.0], [0.8, 0.7], [1.4], [1.7, 0.94], [1.9, 0.76], [2.1, 0.94], [2.4, 0.77], [2.3, 0.55], [2.4, 0.82], [2.5, 0.47], [2.9, 0.29]], "other_bands'_tops_eV": ["1.14 (unfinished)", "1.18 (unfinished)", "1.18 (unfinished)", "1.19 (unfinished)", "1.22 (unfinished)"], "moved_with_spin": false, "rise_in_the_cell's_pressure_from_start_to_top_GPa": -0.15}}, {"cell": 3, "solution_energy_eV": {"RPBE": 1.19}, "barrier_eV": {"PBEsol": 1.36, "RPBE": 1.17}, "top_over_the_element_eV": {"PBEsol": 2.3, "RPBE": 2.36}, "end_over_start_eV": {"PBEsol": 0.99, "RPBE": 0.86}, "log10_of_the_hop's_rate_per_s": {"100 °C": {"r²SCAN": -3.0, "PBEsol": -5.5, "RPBE": -3.0, "spread": 2.5}, "400 °C": {"r²SCAN": 4.3, "PBEsol": 3.0, "RPBE": 4.4, "spread": 1.4}}, "in_r²SCAN": {"start's_distance_from_the_void_Å": 1.9, "at_the_start": {"neighbours": {"Pd": {"count": 10, "shortest_Å": 2.43, "mean_Å": 2.64}}, "charge_e": 1.08, "volume_Å³": 13.0, "moment_μB": 0.0}, "host_atoms_displaced_over_1_Å_at_the_start": {"Pd": 19, "Si": 10}, "rise_in_the_cell's_pressure_on_insertion_GPa": 1.56, "estimated_change_at_a_relaxed_volume_eV": {"solution_energy": -0.08, "barrier": -0.09}, "at_the_top": {"neighbours": {"Pd": {"count": 10, "shortest_Å": 2.36, "mean_Å": 2.72}}, "charge_e": 1.09, "volume_Å³": 13.8, "moment_μB": 0.0}, "moving_most_across_the_top": "the guest", "at_the_end": {"neighbours": {"Pd": {"count": 10, "shortest_Å": 2.45, "mean_Å": 2.7}}, "charge_e": 1.08, "volume_Å³": 13.7, "moment_μB": 0.0}, "jump_Å": 2.1, "neighbours_left_behind": 5, "other_atoms_that_moved_over_1_Å": ["Pd 1.3", "Si 1.2", "Pd 1.0"], "band": [[0.0, 0.0], [0.1, 0.1], [0.2, 0.22], [0.4, 0.39], [0.7, 0.65], [1.2, 0.85], [1.8], [2.0, 0.99], [2.0, 0.98], [2.0, 0.82], [2.1, 0.76]], "other_bands'_tops_eV": ["1.27", "1.29 (unfinished)", "1.33 (unfinished)", "1.36 (unfinished)", "1.41 (unfinished)"], "moved_with_spin": false, "rise_in_the_cell's_pressure_from_start_to_top_GPa": 0.83}}], "run_times": ["a search for paths on the learned potential PET-MAD-S 1.6 (101 atoms): 7,411 s on 16 vCPUs (AMD EPYC).", "r²SCAN relaxations and elastic bands in our DFT code, for a guest in a void, 15 runs (101 atoms): 36 to 184 s each on one H200.", "searches for saddles and their ends with a learned potential, and not DFT, 7 runs (101 atoms): 114 to 234 s each on one shared H100.", "a search for paths on the learned potential PET-MAD-S 1.6, 2 runs (101 atoms): 1,818 to 3,837 s each on 4 vCPUs (AMD EPYC).", "searches for lower electronic states, and single points in r²SCAN, PBEsol and RPBE, in our DFT code, 8 runs (100 to 101 atoms): 31 to 119 s each on one H200.", "r²SCAN relaxation of an element's crystal in our DFT code (1 atoms): 9 s on 8 vCPUs (AMD EPYC).", "PBEsol relaxation of an element's crystal in our DFT code (1 atoms): 7 s on 8 vCPUs (AMD EPYC).", "RPBE relaxation of an element's crystal in our DFT code (1 atoms): 6 s on 8 vCPUs (AMD EPYC).", "searches for lower electronic states, and single points in r²SCAN, PBEsol and RPBE, in our DFT code (100 atoms): 33 s on one H100."]}